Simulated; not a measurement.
{"formula": "FePt2Ag", "space_group": "R-3m", "property": "magnetocrystalline anisotropy and orbital moments", "method": {"name": "r²SCAN with spin–orbit coupling, in the projected form, by second variation, summed by tetrahedra", "program": "dft", "known_error": "On 20 ferromagnetic metals in our tests, given their measured structures and orders, it had the measured easy direction for 16 and the anisotropy constant within a factor of two for 10, but another order can reverse its sign. r²SCAN has no unique form for spins that can tilt. On 60 random magnets with small cells, in the DFT code but with smearing, older PAW data and coarser k-meshes, the spin–orbit part in its multicollinear form, which we trust less, differed from the projected form's by a median of 21%, and had the other sign for 6. In the projected form, second variation came within 10% of self-consistent runs for 56 of the 58 of those that had both."}, "notes": ["These values belong to the calculated collinear order, which may well not be the real one, and another order would have others.", "With so heavy an element, second variation can be a third off a self-consistent result.", "The anisotropy is for 0 K, and includes the dipolar energy. We haven't tested the orbital moments against measurements.", "The remaining notes are on the crystal's structure and ground state.", "r²SCAN puts the magnetic metals Cr, Fe and Co too low in energy beside many of their compounds, so one that has been made can seem unstable, most of all where that element is among its competing phases.", "r²SCAN can give a metal moments that are too large, or that the real one lacks, and can choose the wrong order."], "caution": "The crystal's structure or ground state is in some doubt; see the notes after the results.", "structure": {"cell": {"a": 2.774, "c": 27.15}, "sites": [["Fe", "3a", 0, 0, 0], ["Pt", "6c", 0, 0, 0.2566], ["Ag", "3b", 0, 0, 0.5]], "relaxed_in": "r²SCAN", "starting_structure": "a calculated one from the Alexandria database"}, "values": {"anisotropy_constant_MJ_per_m3": -0.98, "anisotropy_energy_meV_per_magnetic_atom": -0.37, "easy_plane_at_right_angles_to": "c", "direction_is_clear_of_the_k_point_error": true, "field_that_turns_it_out_of_the_plane_T": 3.4, "spin_magnetisation_T": 0.73, "orbital_moments_μB": {"spins along c": {"Fe": 0.091, "Pt": 0.06}, "spins along a": {"Fe": 0.04, "Pt": 0.074}}}, "ground_state": {"method": "r²SCAN", "program": "dft", "energy_above_hull_meV_per_atom": 62, "magnetic_order": "ferromagnetic", "kind_of_order_is_decided_in_this_method": false}, "notes_on_the_results": {"notes": ["Spin–orbit coupling is added to the collinear state by second variation. In r²SCAN the spin moments within atomic spheres are Fe 3.27, Pt 0.31 μB. The magnetic atoms are taken to be those of Fe.", "The spins lie in the plane at right angles to c. Along c they cost 0.369 meV per magnetic atom more, so K = −0.98 MJ/m³, to within about 0.28 from the k-points and how they are summed.", "In meV per magnetic atom, the energy along a less that along c is made of −0.259 from spin–orbit coupling in second variation with smearing, +0.027 from removing the smearing and −0.138 from the dipolar fields between the atoms (without a sample's shape). Half the change in each element's spin–orbit energy is Fe +0.064, Pt −0.355, Ag +0.016. That splits what two elements cause together equally between them, and would add up to the first part if second order were exact.", "Orbital moments are means over a site's atoms, projected on orthogonalised (Löwdin) atomic orbitals, in second variation, and positive where parallel to the atom's spin.", "As a magnet it has no easy axis, and so no magnetic hardness.", "The dipolar part is summed over the spin density of the run without spin–orbit coupling. It leaves out each atom's field on itself, taking an atom to be all the points that lie nearest to it. With touching spheres as the atoms, it would be −0.136 meV per magnetic atom, in place of −0.138.", "In its projected form, r²SCAN sees the spin density only along the direction that is being tested, so a tilt of the spins away from that direction has no exchange field.", "The finest k-mesh has 18,225 points. The directions' energies are summed on it by tetrahedra, which have no smearing but converge more slowly with the k-mesh. The density, the spin and orbital moments and the elements' shares have a Gaussian smearing of 0.1 eV. The PAW data and the cutoff, of 627 eV, are the defaults of the DFT code.", "The remaining notes are on the crystal's structure and ground state.", "The magnetic order is undecided, since the lowest states are too close to rank with confidence."]}, "run_times": {"this_property": ["r²SCAN single point (4 atoms, 675 k-points, spin-polarised): 19 s on 4 vCPUs (Intel Xeon).", "NumPy and SciPy, dipolar sum over the spin density: 2 s on 4 vCPUs (Intel Xeon).", "r²SCAN single point with force-theorem magnetic anisotropy, continued from the converged state, 2 runs (4 atoms, 675 k-points, spin-polarised): 2.6 min (5,400-point k-mesh for the non-self-consistent bands) and 6.0 min (18,225-point k-mesh for the non-self-consistent bands) on 4 vCPUs (Intel Xeon).", "Together these used 36 vCPU-minutes."]}}